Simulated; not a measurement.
{"formula": "YAgAu2Al2", "space_group": "P-3m1", "property": "orbital make-up of the electronic states", "method": {"name": "r²SCAN, with Löwdin's projections of the states", "program": "our DFT code", "known_error": "In our tests on 61 crystals, our DFT code and VASP agreed within 0.05 eV on a centre and 1 point on a share nine times in ten, but another choice of orbitals often changes a share by 10 to 60% of itself, and typically moves a centre by 0.1 eV, or by 0.3 for an early metal's d and 0.7 for a metal's p."}, "notes": ["Our DFT code projects the states on free atoms' orbitals, made orthogonal by Löwdin's method, and our own script averages over energy, so counts and shares are approximate.", "A shell's centre is the mean energy of the middle 80% of its filled states, over all its element's atoms, and its marks are the means around their 10% and 90% points. Its count includes its share of the bonds, so a formally empty shell has one too.", "Energies are from the Fermi level, and states are counted down to −12 eV, or −17 for Y 4d and Al 3p. A shell may have gaps between its marks, so its centre is a mean and needn't be a level. Weight in a distant band can pull a mark far out, and the centre too.", "Densities of states are of both spins, and are converged to about 5%, except beside narrow peaks and in dips. Those at the Fermi level are averaged over about 0.1 eV, so beside a steep edge they take in its tail.", "The rest of the states lies in shells that aren't named, such as most elements' outer s, or in no orbital, as between the atoms. Most metals' empty p shells aren't projected on, so their neighbours' counts and shares take in part of that weight.", "The d shell of Y is wide enough to take in part of the neighbours' states, so its weight in the filled states and at the Fermi level can be too high.", "These states are calculated without spin–orbit coupling, which would split Au 5d."], "structure": {"cell": {"a": 4.398, "c": 6.813}, "sites": [["Y", "1a", 0, 0, 0], ["Ag", "1b", 0, 0, 0.5], ["Au", "2d", "1/3", "2/3", 0.266], ["Al", "2d", "1/3", "2/3", 0.6764]], "relaxed_in": "r²SCAN", "starting_structure": "a calculated one from the Alexandria database"}, "values": {"filled_shells": {"Y 4d": {"electrons_per_atom": 2.1, "centre_eV": -2.49, "lower_mark_eV": -6.5, "upper_mark_eV": -0.3}, "Ag 4d": {"electrons_per_atom": 9.8, "centre_eV": -5.56, "lower_mark_eV": -7.0, "upper_mark_eV": -4.2}, "Au 5d": {"electrons_per_atom": 9.6, "centre_eV": -5.6, "lower_mark_eV": -6.8, "upper_mark_eV": -4.4}, "Al 3p": {"electrons_per_atom": 2.5, "centre_eV": -3.62, "lower_mark_eV": -7.5, "upper_mark_eV": -0.6}}, "states_at_the_fermi_level_per_eV_per_atom": 0.4, "mean_states_per_eV_per_atom_in_ranges_from_the_fermi_level": {"−1.5 to 0 eV": 0.38, "−0.3 to 0 eV": 0.38, "0 to 0.3 eV": 0.44, "0 to 1.5 eV": 0.38}, "shares_at_the_fermi_level_percent": {"Al 3p": 38, "Y 4d": 35, "Au 5d": 9, "Ag 4d": 3, "the rest": 16}, "states_at_the_fermi_level_per_eV_per_atom_of_its_element": {"Y 4d": 0.83, "Ag 4d": 0.068, "Au 5d": 0.1, "Al 3p": 0.44}}, "ground_state": {"method": "r²SCAN", "program": "our DFT code", "energy_above_hull_meV_per_atom": 45, "magnetic_order": "none"}, "notes_on_the_results": {"notes": ["Within 1.5 eV of the Fermi level the density of states, per eV and atom and averaged over about 0.1 eV, is highest (0.45) at +0.20 eV. Within 1.5 eV of the Fermi level it is lowest (0.28) at +1.00 eV."]}, "run_times": {"this_property": ["Our DFT code, r²SCAN single point with density of states (6 atoms, 405 k-points, 2,890-point k-mesh for the density of states): 14 s on 16 vCPUs (AMD EPYC)."]}}